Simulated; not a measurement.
{"formula": "NaSn2Cl5", "space_group": "Pnnm", "property": "effective masses", "method": {"name": "r²SCAN+rVV10 without spin–orbit coupling or phonons, as the bare bands' conductivity masses, averaged over each edge's carriers at 300 K", "program": "The DFT code and BoltzTraP2 26.3.1", "known_error": "In our tests against HSE06 with spin–orbit coupling, r²SCAN's mean masses were 8% off for the electrons of 12 semiconductors and 13% off for the holes of nine, which were mostly too light."}, "notes": ["A carrier's mass is the harmonic mean over directions.", "The distance to the next band is the least at one k-point, among the states within 0.1 eV of the edge.", "Spin–orbit coupling on its heavy atoms can change the masses markedly.", "The remaining notes are on the crystal's structure and ground state.", "The gap of a halide in r²SCAN+rVV10 is typically 25 to 35% too narrow, by our tests."], "caution": "The crystal's structure or ground state is in some doubt; see the notes after the results.", "values": {"electron_mass_mₑ": 1.3, "electron_masses_by_direction_mₑ": {"along c": 0.91, "along b": 1.2, "along a": 3.6}, "electron_density_of_states_mass_mₑ": 2.3, "effective_density_of_conduction_states_at_300_K_per_cm3": 8.8e+19, "conduction_bottom_at": "Γ", "distance_to_the_next_conduction_band_eV": 0.13, "hole_mass_mₑ": 1.3, "hole_masses_by_direction_mₑ": {"along c": 0.75, "along b": 2.0, "along a": 2.2}, "hole_density_of_states_mass_mₑ": 1.3, "effective_density_of_valence_states_at_300_K_per_cm3": 3.8e+19, "valence_top_at": "Γ", "distance_to_the_next_valence_band_eV": 0.1}, "structure": {"cell": {"a": 8.155, "b": 11.834, "c": 8.649}, "sites": [["Na", "4e", 0, 0, 0.2484], ["Sn", "4g", 0.0387, 0.3262, 0], ["Sn", "4g", 0.4598, 0.8289, 0], ["Cl", "4f", 0, 0.5, 0.2955], ["Cl", "4g", 0.1625, 0.8996, 0], ["Cl", "4g", 0.3099, 0.439, 0], ["Cl", "8h", 0.1726, 0.2067, 0.2187]], "relaxed_in": "r²SCAN+rVV10", "starting_structure": "a calculated one from the Materials Project"}, "ground_state": {"method": "r²SCAN+rVV10", "program": "dft", "energy_above_hull_meV_per_atom": 0, "magnetic_order": "none"}, "notes_on_the_results": {"notes": ["The remaining notes are on the crystal's structure and ground state.", "Learned potentials relaxed some other structures of this formula and put them higher, and DFT didn't calculate them, so one may still be lower."]}, "run_times": {"this_property": ["r²SCAN+rVV10 single point with band energies, 7 runs (32 atoms, 18 k-points): from 8 s (bands at 1 k-point) to 1.9 min (bands at 320 k-points) on 16 vCPUs, summing to 6.6 min.", "BoltzTraP2, band interpolation and Boltzmann transport (32 atoms, 8 bands, 485 irreducible k-points): 8 s on 4 vCPUs (AMD EPYC).", "Together these used 1.8 vCPU-hours."]}}